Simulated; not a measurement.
{"formula": "La2Ni3InSn4", "space_group": "P-4m2", "property": "relaxed structure and formation energy", "method": {"name": "r²SCAN", "program": "dft", "known_error": "On alloys and other crystals with few anions or none in our tests, it missed measured formation enthalpies by 0.05 eV per atom and volumes by 1.5% on average. Its competing phases and elements may have used any of our builds. Put on one zero, their energies agreed within 0.13 meV per atom in nine of ten, but about one magnetic run in fifty ended in another state."}, "notes": ["The values with spin–orbit coupling rest on a further run, with no atom moved. All the others leave it out.", "The hull is built from a list of measured and predicted phases of these elements, in the same method. Most of those were relaxed by a learned potential and then loosely by DFT, which in a few left the potential's cell as it was.", "In our tests the cohesive energies of 22 transition metals missed by 0.4 eV per atom on average, and a compound carries its elements' errors in proportion.", "The states at the Fermi level are averaged over about 0.1 eV.", "A label such as Ni1 counts that element's sites, in the structure's order.", "Our list of phases has no other structure of this formula, so none was compared.", "r²SCAN puts grey tin, the reference for Sn, about 0.1 eV per atom too far below white tin, the metal (against the real difference in Mehl et al., arXiv:2010.07168). So a metal's formation energy can be about 0.1 eV too high for each Sn atom, as our fit to measured intermetallics also finds, with a wide scatter. That changes its energy above the hull only where elemental Sn is a competing phase."], "structure": {"cell": {"a": 4.47, "c": 10.906}, "sites": [["La", "2g", 0, 0.5, 0.262], ["Ni", "1a", 0, 0, 0], ["Ni", "2g", 0, 0.5, 0.6172], ["In", "1b", 0.5, 0.5, 0], ["Sn", "1c", 0.5, 0.5, 0.5], ["Sn", "1d", 0, 0, 0.5], ["Sn", "2g", 0, 0.5, 0.8464]], "relaxed_in": "r²SCAN", "before_relaxation": {"source": "a guess, made by putting other elements into a known structure and scaling its cell", "space_group": "P-4m2", "cell": {"a": 4.542, "c": 10.535}, "sites": [["La", "2g", 0, 0.5, 0.253], ["Ni", "1a", 0, 0, 0], ["Ni", "2g", 0, 0.5, 0.6181], ["In", "1b", 0.5, 0.5, 0], ["Sn", "1c", 0.5, 0.5, 0.5], ["Sn", "1d", 0, 0, 0.5], ["Sn", "2g", 0, 0.5, 0.8623]]}}, "values": {"formation_energy_eV_per_atom": -0.54, "energy_above_hull_meV_per_atom": 62, "cohesive_energy_eV_per_atom": 4.27, "band_gap_eV": 0.0, "states_at_fermi_level_per_eV_per_atom": 0.43, "unenhanced_sommerfeld_coefficient_mJ_per_K2_per_mol_of_atoms": 1.01, "density_g_per_cm3": 7.95, "volume_Å3_per_atom": 21.79, "magnetic_order": "none", "formation_energy_with_spin_orbit_eV_per_atom": -0.541, "band_gap_with_spin_orbit_eV": 0.0, "states_at_fermi_level_with_spin_orbit_per_eV_per_atom": 0.43, "dimensions_of_bonding": 3, "is_polar": false, "nearest_neighbours_Å": {"Ni–Sn": 2.5, "In–Sn": 2.79, "La–Sn": 3.37}, "neighbours": {"La": "8 Sn (4 at 3.37 and 4 at 3.43 Å), 6 Ni (4 at 3.42 and 2 at 3.63 Å) and 2 In at 3.63 Å", "Ni1": "4 Sn at 2.79 Å, 4 In at 3.16 Å and 4 La at 3.63 Å", "Ni2": "5 Sn (1 at 2.50 and 4 at 2.57 Å) and 4 La at 3.42 Å", "In": "4 Sn at 2.79 Å, 4 Ni at 3.16 Å and 4 La at 3.63 Å", "Sn1 and Sn2": "4 Ni at 2.57 Å, 4 Sn at 3.16 Å and 4 La at 3.43 Å [distorted cuboctahedron]", "Sn3": "3 Ni (1 at 2.50 and 2 at 2.79 Å), 2 In at 2.79 Å and 4 La at 3.37 Å"}, "lowest_mixture_of_other_formulas": [{"formula": "LaNiSn2", "space_group": "Cmcm", "share_of_atoms": 0.8, "formation_energy_eV_per_atom": -0.698, "structure_is_from": "the Materials Project"}, {"formula": "NiIn", "space_group": "P6/mmm", "share_of_atoms": 0.2, "formation_energy_eV_per_atom": -0.222, "structure_is_from": "the Materials Project"}], "energy_above_that_mixture_meV_per_atom": 62}, "notes_on_the_results": {"notes": ["DFT reaches this structure both by itself and after a learned potential has taken the relaxation's first steps. No distortion of lower symmetry was looked for, except any that an order of spins or orbitals brings, so the crystal may be unstable against one.", "The formation energy is relative to double hcp La, ferromagnetic fcc Ni, tetragonal In and grey Sn.", "No lower state came from starting with parallel or opposed spins."]}, "run_times": {"relaxation_and_ground_state": ["The learned potential PET-OMat, first guess at the structure, which DFT may not use (10 atoms): 9 s on 4 vCPUs (AMD EPYC).", "r²SCAN single point, 11 runs: from 20 s (10 atoms, 144 k-points, spin-polarised, light settings) to 51 s (20 atoms, 72 k-points, spin-polarised, light settings) on 4 vCPUs, summing to 6.1 min.", "r²SCAN single point (20 atoms, 72 k-points, spin-polarised, light settings): 23 s on 16 vCPUs (AMD EPYC).", "r²SCAN relaxation (10 atoms, 196 k-points, 5 steps): 13 s on 16 vCPUs (AMD EPYC).", "r²SCAN relaxation (10 atoms, 72 k-points, 4 steps): 31 s on 4 vCPUs (Intel Xeon).", "r²SCAN single point with band energies (10 atoms, 196 k-points, bands at 121 k-points): 18 s on 16 vCPUs (AMD EPYC).", "r²SCAN single point with density of states (10 atoms, 147 k-points, 1,176-point k-mesh for the density of states): 13 s on 16 vCPUs (AMD EPYC).", "r²SCAN+SOC single point with density of states (10 atoms, 147 k-points, 1,176-point k-mesh for the density of states): 66 s on 16 vCPUs (AMD EPYC).", "Together these used 63 vCPU-minutes."]}}